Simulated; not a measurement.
{"formula": "C8H14N4O4S2Zn", "space_group": "C2/c", "property": "relaxed structure and formation energy", "method": {"name": "r²SCAN+rVV10", "program": "dft", "known_error": "On molecular and organic crystals with hydrogen in our tests, none with a Hubbard U, it put 14 formation energies 0.1 eV per atom below their measured enthalpies, and made volumes 5% too small, on average. Its competing phases and elements may have used one too. Put on one zero, their energies agreed within 0.13 meV per atom in nine of ten, but about one magnetic run in fifty ended in another state."}, "notes": ["The hull is built from a list of measured and predicted phases of these elements, in the same method. Most of those were relaxed by a learned potential and then loosely by DFT, which in a few left the potential's cell as it was.", "The formation energy leaves out zero-point energy, which matters with so much hydrogen, and in our tests those of compounds rich in N–H bonds lay 0.06 to 0.19 eV per atom below their measured enthalpies.", "An organic compound can lie far above the hull and still keep, since its bonds change only over high barriers.", "The groups are judged by their atoms' distances, and leave out bonds to metals.", "A label such as C1 counts that element's sites, in the structure's order.", "The formation energy is relative to hcp Zn, graphite, O₂ molecules, N₂ molecules, H₂ molecules and orthorhombic S₈.", "Our list of phases has no other structure of this formula, so none was compared.", "The gap in r²SCAN+rVV10 is typically 20 to 30% too narrow, by our tests."], "values": {"formation_energy_eV_per_atom": -0.419, "energy_above_hull_meV_per_atom": 155, "cohesive_energy_eV_per_atom": 4.44, "band_gap_eV": 2.82, "gap_is_direct": false, "least_direct_gap_eV": 2.85, "density_g_per_cm3": 1.7, "volume_Å3_per_atom": 10.65, "magnetic_order": "none", "covalent_groups_of_non_metals_per_formula_unit": {"C2H6N2S": 2, "C4H2O4": 1}, "dimensions_of_bonding": 1, "is_polar": false, "nearest_neighbours_Å": {"N–H": 1.01, "C–H": 1.08, "C–O": 1.24, "C–N": 1.33, "C–S": 1.74, "Zn–O": 1.98}, "neighbours": {"Zn": "2 O at 1.98 Å (90° apart) and 2 S at 2.30 Å [ZnO₂S₂ tetrahedron, angles 90 to 117°]", "C1": "2 N at 1.33 Å (120° apart) and 1 S at 1.74 Å", "C2": "3 H at 1.09 Å and 1 N at 1.45 Å", "C3": "2 O at 1.24 and 1.29 Å (123° apart) and 1 C at 1.48 Å", "C4": "1 H at 1.08 Å and 2 C at 1.33 and 1.48 Å (C–C–C 124°)", "O1": "1 C at 1.29 Å and 1 Zn at 1.98 Å (C–O–Zn 114°)", "O2": "1 C at 1.24 Å", "N1": "1 H at 1.02 Å and 2 C at 1.33 and 1.45 Å (C–N–C 124°)", "N2": "2 H at 1.01 and 1.03 Å (116° apart) and 1 C at 1.33 Å", "H1 and H5": "1 N at 1.02 to 1.03 Å, facing 1 O at 1.79 to 1.86 Å (N–H···O 170 to 174°)", "H2, H4, H6 and H7": "1 C at 1.08 to 1.09 Å", "H3": "1 N at 1.01 Å, facing 1 S at 2.62 Å (N–H···S 167°)", "S": "1 C at 1.74 Å and 1 Zn at 2.30 Å (C–S–Zn 104°)"}, "lowest_mixture_of_other_formulas": [{"formula": "NH4CH2O2N", "space_group": "Ibam", "share_of_atoms": 0.333, "formation_energy_eV_per_atom": -0.731, "structure_is_from": "the Materials Project"}, {"formula": "(NH4)2SO4", "space_group": "Pna2_1", "share_of_atoms": 0.227, "formation_energy_eV_per_atom": -0.92, "structure_is_from": "the Materials Project"}, {"formula": "C", "share_of_atoms": 0.212}, {"formula": "(NH4)2S", "space_group": "Fm-3m", "share_of_atoms": 0.167, "formation_energy_eV_per_atom": -0.377, "structure_is_from": "OQMD"}, {"formula": "ZnS", "space_group": "F-43m", "share_of_atoms": 0.061, "formation_energy_eV_per_atom": -0.973, "structure_is_from": "the Materials Project"}], "energy_above_that_mixture_meV_per_atom": 155}, "structure": {"cell": {"a": 14.661, "b": 8.935, "c": 11.747, "beta": 113.98}, "sites": [["Zn", "4e", 0, 0.0358, 0.25], ["C", "8f", 0.0315, 0.2736, 0.4659], ["C", "8f", 0.1087, 0.3913, 0.6716], ["C", "8f", 0.1843, 0.0719, 0.9115], ["C", "8f", 0.2396, 0.32, 0.01], ["O", "8f", 0.0957, 0.1212, 0.8473], ["O", "8f", 0.209, 0.0611, 0.4105], ["N", "8f", 0.0334, 0.3002, 0.578], ["N", "8f", 0.1004, 0.3331, 0.4333], ["H", "8f", 0.016, 0.2414, 0.8981], ["H", "8f", 0.0849, 0.4113, 0.7467], ["H", "8f", 0.1011, 0.2972, 0.3517], ["H", "8f", 0.1165, 0.4988, 0.6322], ["H", "8f", 0.1677, 0.3717, 0.4983], ["H", "8f", 0.1815, 0.3358, 0.7099], ["H", "8f", 0.1639, 0.3623, 0.9663], ["S", "8f", 0.0684, 0.1712, 0.1376]], "relaxed_in": "r²SCAN+rVV10", "before_relaxation": {"source": "a measured one from the Crystallography Open Database", "space_group": "C2/c", "cell": {"a": 14.817, "b": 9.105, "c": 12.43, "beta": 115.84}, "sites": [["Zn", "4e", 0, 0.0321, 0.25], ["C", "8f", 0.0289, 0.2659, 0.4564], ["C", "8f", 0.1069, 0.3695, 0.6589], ["C", "8f", 0.184, 0.0722, 0.9175], ["C", "8f", 0.2412, 0.3198, 0.0036], ["O", "8f", 0.0948, 0.1181, 0.8551], ["O", "8f", 0.211, 0.0546, 0.415], ["N", "8f", 0.0312, 0.2841, 0.5624], ["N", "8f", 0.0985, 0.3265, 0.4311], ["H", "8f", 0.0175, 0.242, 0.929], ["H", "8f", 0.0886, 0.3773, 0.7239], ["H", "8f", 0.0956, 0.311, 0.3631], ["H", "8f", 0.1112, 0.4659, 0.6303], ["H", "8f", 0.1536, 0.364, 0.4844], ["H", "8f", 0.1708, 0.3215, 0.6861], ["H", "8f", 0.1769, 0.3542, 0.9557], ["S", "8f", 0.0718, 0.1713, 0.1503]]}}, "measured": ["Measured at an unlisted temperature: a = 14.817 Å, b = 9.105 Å, c = 12.430 Å and β = 115.84° (Burke et al., Dalton Transactions, 2003; COD 7013393). The relaxed volume is 6.8% smaller. In the measured cell, the relaxed fractional coordinates put every atom but H within 0.25 Å of its measured place, and every H within 0.44 Å. A measured place of H is often rough, above all where it was found with X-rays, which hardly see H and put it too near the atom that it is bonded to."], "notes_on_the_results": {"notes": ["DFT reaches this structure both by itself and after a learned potential has taken the relaxation's first steps. No distortion of lower symmetry was looked for, except any that an order of spins or orbitals brings, so the crystal may be unstable against one.", "Its volume ends 7% smaller than in the measured structure from which it began. The calculation leaves out thermal and zero-point expansion.", "The strongest bonds, judged by their lengths, form chains, and the shortest contact between those is O–H at 1.79 Å. Between atoms other than H it is O–N at 2.81 Å.", "No moments survive from a start with parallel spins.", "The band gap is indirect, from a point near k = (0.65, 0, 0.29) to Γ. The least direct gap lies at a point near k = (0.51, 0, −0.64). Here k is in the reciprocal axes of the conventional cell."]}, "run_times": {"relaxation_and_ground_state": ["The learned potential PET-MAD, first guess at the structure, which DFT may not use (66 atoms): 34 s on 4 vCPUs (AMD EPYC).", "r²SCAN+rVV10 single point, 2 runs (66 atoms, 15 k-points, spin-polarised): 15 to 17 s each on 16 vCPUs (AMD EPYC).", "r²SCAN+rVV10 relaxation, 4 runs (66 atoms): from 22 s (12 k-points, 7 steps) to 52 s (15 k-points, 14 steps) on 16 vCPUs (AMD EPYC), summing to 2.1 min.", "r²SCAN+rVV10 single point with band energies, 3 runs (66 atoms, 15 k-points): from 16 s (bands at 17 k-points) to 24 s (bands at 56 k-points) on 16 vCPUs (AMD EPYC), summing to 57 s.", "Together these used 60 vCPU-minutes."]}}